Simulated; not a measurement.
{"formula": "MgCdSe2", "space_group": "P-4m2", "property": "effective masses", "method": {"name": "r²SCAN+rVV10 without spin–orbit coupling or phonons, as the bare bands' conductivity masses, averaged over each edge's carriers at 300 K", "program": "The DFT code and BoltzTraP2 26.3.1", "known_error": "In our tests against HSE06 with spin–orbit coupling, r²SCAN's mean masses were 8% off for the electrons of 12 semiconductors and 13% off for the holes of nine, which were mostly too light."}, "notes": ["A carrier's mass is the harmonic mean over directions.", "The distance to the next band is the least at one k-point, among the states within 0.1 eV of the edge.", "Spin–orbit coupling splits a degenerate valence top, and can make the holes' density-of-states mass lighter.", "The remaining notes are on the crystal's structure and ground state.", "The gap in r²SCAN+rVV10 is typically 20 to 30% too narrow, by our tests."], "values": {"electron_mass_mₑ": 0.18, "electron_masses_by_direction_mₑ": {"in the ab plane": 0.17, "along c": 0.19}, "electron_density_of_states_mass_mₑ": 0.17, "effective_density_of_conduction_states_at_300_K_per_cm3": 1.8e+18, "conduction_bottom_at": "Γ", "distance_to_the_next_conduction_band_eV": 1.6, "hole_mass_mₑ": 0.97, "hole_masses_by_direction_mₑ": {"in the ab plane": 0.91, "along c": 1.1}, "hole_density_of_states_mass_mₑ": 2.0, "effective_density_of_valence_states_at_300_K_per_cm3": 7.1e+19, "valence_top_at": "Γ", "distance_to_the_next_valence_band_eV": 0.0}, "structure": {"cell": {"a": 4.259, "c": 5.991}, "sites": [["Mg", "1a", 0, 0, 0], ["Cd", "1c", 0.5, 0.5, 0.5], ["Se", "2g", 0, 0.5, 0.2388]], "relaxed_in": "r²SCAN+rVV10", "starting_structure": "a calculated one, made by putting other elements into a structure from the Materials Project or the Crystallography Open Database and relaxing it with the learned potential PET-OMat"}, "ground_state": {"method": "r²SCAN+rVV10", "program": "dft", "energy_above_hull_meV_per_atom": 14, "magnetic_order": "none"}, "notes_on_the_results": {"notes": ["Two bands meet at the valence top."]}, "run_times": {"this_property": ["r²SCAN+rVV10 single point with band energies, 6 runs (4 atoms, 96 k-points): from 6 s (bands at 60 k-points) to 21 s (bands at 320 k-points) on 4 vCPUs (AMD EPYC), summing to 90 s.", "BoltzTraP2, band interpolation and Boltzmann transport (4 atoms, 4 bands, 669 irreducible k-points): 32 s on 4 vCPUs (AMD EPYC).", "Together these used 8.1 vCPU-minutes."]}}